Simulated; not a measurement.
{"formula": "Li2GdIO6", "space_group": "R-3", "property": "magnetocrystalline anisotropy and orbital moments", "method": {"name": "r²SCAN with spin–orbit coupling, in the projected form, by second variation, and then self-consistently", "program": "dft", "known_error": "On insulators of Gd and Eu in our tests, the results that passed our checks missed the measured anisotropy by up to 0.4 meV for each such atom. r²SCAN has no unique form for spins that can tilt. On 60 random magnets with small cells, in the DFT code but with older PAW data and coarser k-meshes, the spin–orbit part in its multicollinear form, which we trust less, differed from the projected form's by a median of 21%, and had the other sign for 6."}, "notes": ["These values belong to the calculated collinear order, which may well not be the real one, and another order would have others.", "A half-filled f shell has next to no orbital moment, so its own anisotropy is small. In our tests on gadolinium and on compounds of it and of europium, the results that passed our checks missed the measured anisotropy by up to 0.4 meV for each such atom in insulators, in r²SCAN, and by up to 1.8 in metals, in PBEsol.", "The anisotropy is for 0 K, and includes the dipolar energy. We haven't tested the orbital moments against measurements.", "The remaining notes are on the crystal's structure and ground state.", "The gap in r²SCAN is typically 20 to 30% too narrow, by our tests.", "r²SCAN can choose the wrong magnetic order, or give one to a crystal that really has none."], "caution": "Some of these results are doubtful; see the notes after them.", "structure": {"cell": {"a": 5.149, "c": 15.444}, "sites": [["Li", "6c", 0, 0, 0.1975], ["Gd", "3a", 0, 0, 0], ["I", "3b", 0, 0, 0.5], ["O", "18f", 0.0175, 0.3087, 0.569]], "relaxed_in": "r²SCAN", "starting_structure": "a guess, made by putting other elements into another crystal's structure, and relaxing or resizing it with learned potentials"}, "values": {"anisotropy_constant_MJ_per_m3": -0.1, "anisotropy_energy_meV_per_magnetic_atom": -0.074, "easy_plane_at_right_angles_to": "c", "direction_is_clear_of_the_known_error": false, "spin_magnetisation_T": 0.69, "orbital_moments_μB": {"spins along c": {"Gd": 0.015}, "spins along a": {"Gd": 0.017}}}, "ground_state": {"method": "r²SCAN", "program": "dft", "energy_above_hull_meV_per_atom": 0, "magnetic_order": "ferromagnetic", "kind_of_order_is_decided_in_this_method": false}, "notes_on_the_results": {"notes": ["Spin–orbit coupling is added to the collinear state by second variation, and then self-consistently. In r²SCAN the spin moments within atomic spheres are Gd 6.86 μB. Without spin–orbit coupling, and on a rough k-mesh, the gap is about 3.6 eV. With the coupling, the narrowest in the self-consistent runs is 3.49 eV.", "The spins come out lying in the plane at right angles to c. Along c they cost 0.074 meV per magnetic atom more, so K = −0.100 MJ/m³. K is less than semilocal functionals can miss by for half-filled f shells, so which direction is easier isn't settled.", "In meV per magnetic atom, the energy along a less that along c is made of −0.059 from spin–orbit coupling in second variation, +0.006 from making it self-consistent and −0.021 from the dipolar fields between the atoms (without a sample's shape). Half the change in each element's spin–orbit energy is Li +0.000, Gd −0.022, I −0.001, O −0.010. That splits what two elements cause together equally between them, and would add up to the first part if second order were exact. Here the shares add up to −0.033, which is far from it, so they are at best a rough guide to which element causes the anisotropy.", "Orbital moments are means over a site's atoms, projected on orthogonalised (Löwdin) atomic orbitals, in second variation, and positive where parallel to the atom's spin.", "The anisotropy field 2|K|/M would be 0.364 T, but no field, magnetic hardness or energy product is given as a value, since K's sign isn't settled.", "The dipolar part is summed over the spin density of the run without spin–orbit coupling. It leaves out each atom's field on itself, taking an atom to be all the points that lie nearest to it. With touching spheres as the atoms, it would be −0.023 meV per magnetic atom, in place of −0.021.", "In its projected form, r²SCAN sees the spin density only along the direction that is being tested, so a tilt of the spins away from that direction has no exchange field.", "The finest k-mesh has 784 points, with a smearing of 0.05 eV. The directions are compared by their free energies at that smearing. The PAW data and the cutoff, of 594 eV, are the defaults of the DFT code.", "The remaining notes are on the crystal's structure and ground state.", "The magnetic order is undecided, since the lowest states are too close to rank with confidence.", "The gap depends on the order: in r²SCAN and on the same k-points, another state, with opposed spins and no net moment, has a gap that is 0.16 eV wider."]}, "run_times": {"this_property": ["r²SCAN single point (10 atoms, 98 k-points, spin-polarised): 7 s on 8 vCPUs (Intel Xeon).", "NumPy and SciPy, dipolar sum over the spin density: 4 s on 8 vCPUs (Intel Xeon).", "r²SCAN single point with force-theorem magnetic anisotropy, continued from the converged state, 2 runs (10 atoms, 98 k-points, spin-polarised): 14 s and 40 s (784-point k-mesh for the non-self-consistent bands) on 8 vCPUs (Intel Xeon).", "r²SCAN+SOC single point, 2 runs (10 atoms, 784 k-points, non-collinear): 81 s to 3.9 min each on 8 vCPUs (Intel Xeon).", "Together these used 51 vCPU-minutes."]}}